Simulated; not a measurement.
{"formula": "C9H5O5Re", "space_group": "P-1", "property": "Bader charges", "method": {"name": "r²SCAN+rVV10, with Bader's analysis of the density", "program": "our DFT code", "known_error": "In our tests on over 100 crystals, our DFT code's and VASP's mean charges of an element differed by 0.01 e in the median, and by about 0.3 e at most, in perchlorates, where our DFT code's match a calculation with all the electrons."}, "notes": ["Sites are numbered by element in the order of the structure's list, and are given only where an element's atoms differ by 0.05 e or more.", "A Bader charge is not an oxidation state: in a salt it's usually smaller, and in an alloy it also counts how the atoms share the space.", "Our own script averages the atoms' charges, and gives any maximum of the density on a bond between two like atoms of a non-metal or metalloid to those atoms.", "The values leave out spin–orbit coupling.", "The remaining notes are on the crystal's structure and ground state.", "In a crystal of molecules, the gap in r²SCAN+rVV10 was typically 35 to 45% narrower than by G₀W₀ in our tests."], "values": {"mean_charges_e": {"Re": 1.3, "H": 0.24, "C": 0.4, "O": -1.22}, "charges_of_unlike_sites_e": {"H1": 0.66, "H2": 0.12, "H3": 0.14, "H4": 0.13, "H5": 0.16, "C1": 0.87, "C2": 1.69, "C3": -0.15, "C4": 0.88, "C5": 0.88, "C6": -0.15, "C7": -0.15, "C8": -0.14, "C9": -0.15}, "mean_basin_volumes_Å3": {"Re": 16.4, "H": 5.0, "C": 10.1, "O": 18.4}}, "structure": {"cell": {"a": 6.764, "b": 7.819, "c": 9.328, "alpha": 80.36, "beta": 84.63, "gamma": 71.64}, "sites": [["Re", "2i", 0.1969, 0.4221, 0.2645], ["H", "2i", 0.0855, 0.0224, 0.8858], ["H", "2i", 0.0603, 0.1195, 0.4495], ["H", "2i", 0.3635, 0.213, 0.5536], ["H", "2i", 0.3505, 0.7635, 0.664], ["H", "2i", 0.4781, 0.8421, 0.9034], ["C", "2i", 0.0986, 0.4665, 0.7353], ["C", "2i", 0.1404, 0.0651, 0.1362], ["C", "2i", 0.1971, 0.1399, 0.3892], ["C", "2i", 0.2261, 0.5624, 0.0807], ["C", "2i", 0.2316, 0.6067, 0.3595], ["C", "2i", 0.2504, 0.1212, 0.2386], ["C", "2i", 0.3561, 0.1894, 0.4438], ["C", "2i", 0.4426, 0.1617, 0.2022], ["C", "2i", 0.491, 0.7978, 0.6718], ["O", "2i", 0.0157, 0.9924, 0.8055], ["O", "2i", 0.1969, 0.0696, 0.0063], ["O", "2i", 0.2526, 0.6415, 0.968], ["O", "2i", 0.278, 0.4045, 0.7342], ["O", "2i", 0.2633, 0.7103, 0.4225]], "relaxed_in": "r²SCAN+rVV10", "starting_structure": "a measured one from the Crystallography Open Database"}, "ground_state": {"method": "r²SCAN+rVV10", "program": "our DFT code", "energy_above_hull_meV_per_atom": 240, "magnetic_order": "none"}, "notes_on_the_results": {"notes": ["The basins leave out 3% of the cell, where the density is under 0.001 electrons per bohr³.", "The remaining notes are on the crystal's structure and ground state.", "Its volume ends 6% smaller than in the measured structure from which it began. The calculation leaves out thermal and zero-point expansion."]}, "run_times": {"this_property": ["Our DFT code, r²SCAN+rVV10 single point with Bader charges (40 atoms, 90 k-points): 28 s on 16 vCPUs (AMD EPYC)."]}}